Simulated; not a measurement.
{"formula": "Ba3WO5Cl2", "space_group": "Cmcm", "property": "band gap under pressure", "method": {"name": "r²SCAN, from cells of slightly less and more volume with the shape and atoms relaxed, at 0 K", "program": "dft", "known_error": "In our tests of r²SCAN on nine mostly stiff crystals without moments, the gap's dE/d ln V was on average 1.0 eV from the measured one and its dE/dP 7 meV per GPa, though a soft crystal's error per GPa can be many times that."}, "notes": ["The slopes leave out spin–orbit coupling, which can change them.", "The remaining notes are on the crystal's structure and ground state.", "In a wide-gap oxide of Ti, V, Nb, Ta, Mo or W, the gap in r²SCAN is typically 0 to 15% below the measured edge of absorption, by our tests."], "caution": "Some of these results are doubtful; see the notes after them.", "values": {"gap_slope_with_pressure_meV_per_GPa": 16.2, "gap_slope_with_log_volume_eV": -0.75, "least_direct_gap_slope_with_log_volume_eV": -0.79, "hydrostatic_bulk_modulus_GPa": 46.3}, "structure": {"cell": {"a": 5.816, "b": 13.822, "c": 11.526}, "sites": [["Ba", "4c", 0, 0.0933, 0.25], ["Ba", "8f", 0, 0.3478, 0.0428], ["W", "4c", 0, 0.7563, 0.25], ["O", "4c", 0, 0.8825, 0.25], ["O", "16h", 0.2229, 0.2792, 0.637], ["Cl", "4a", 0, 0, 0], ["Cl", "4c", 0, 0.5065, 0.25]], "relaxed_in": "r²SCAN", "starting_structure": "a calculated one from the Materials Project"}, "ground_state": {"method": "r²SCAN", "program": "dft", "energy_above_hull_meV_per_atom": 0, "band_gap_eV": 4.06, "band_gap_with_spin_orbit_eV": 4.04, "magnetic_order": "none"}, "notes_on_the_results": {"notes": ["With 2% less and more volume (steps of 0.02 in ln V), and the shape and atoms relaxed, the pressure changes by +0.98 and −0.87 GPa, which is a bulk modulus of 46.3 GPa. Each 1% of volume changes a by 0.26%, b by 0.52% and c by 0.23%.", "The r²SCAN gap changes by +16 meV when squeezed and by −14 meV when stretched, so dE/d ln V is −0.75 eV and dE/dP is 16.2 meV per GPa.", "The least direct gap changes by +17 meV when squeezed and by −15 meV when stretched, so its dE/d ln V is −0.79 eV and its dE/dP is 17.1 meV per GPa.", "A slope of under 1 eV in the volume is within the method's error, so even its sign is unsure."]}, "run_times": {"this_property": ["r²SCAN relaxation in a fixed cell, 8 runs (22 atoms, 120 k-points): from 10 s (2 steps) to 49 s (5 steps) on 16 vCPUs, summing to 4.5 min.", "r²SCAN single point with band energies, 3 runs (22 atoms, 24 k-points, bands at 23 k-points): 10 to 17 s each on 16 vCPUs (Intel Xeon), summing to 43 s.", "Together these used 84 vCPU-minutes."]}}